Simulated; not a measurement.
{"formula": "Ca3UO6", "space_group": "R-3", "property": "large polarons", "method": {"name": "r²SCAN, by Fröhlich's model and Feynman's solution of it, from the band masses, the Born charges and the vibrations at Γ", "program": "dft", "known_error": "In our tests on six simple semiconductors and halides, the electrons' coupling lay within 20% of the value that follows from measurements in five (listed by Devreese, arXiv:cond-mat/0004497) and was half of it in CuCl (whose measured phonon we took from memory), and holes, edges of d or f bands and compounds of Pb, Bi or Po weren't tested."}, "notes": ["Spin–orbit coupling is left out. Where an edge is made of the levels of U, other than s levels, it can change that carrier's mass severalfold, and the other values change with the mass.", "Masses are in electron masses, at the polar phonons' energy from each band edge, and α is the Fröhlich coupling. The model leaves out short-range forces, which can trap a carrier whatever its α.", "The remaining notes are on the crystal's structure and ground state.", "Where empty 5f levels set the gap, that in r²SCAN can be far narrower than a hybrid functional's, and we haven't tested it against measurement.", "With spin–orbit coupling a gap in r²SCAN is usually too narrow, so it needn't be nearer the real one than the gap without."], "caution": "Some of these results are doubtful; see the notes after them.", "structure": {"cell": {"a": 9.623, "c": 11.394}, "sites": [["Ca", "18f", 0.0385, 0.2673, 0.2109], ["U", "3a", 0, 0, 0], ["U", "3b", 0, 0, 0.5], ["O", "18f", 0.0261, 0.181, 0.8862], ["O", "18f", 0.0296, 0.1994, 0.4057]], "relaxed_in": "r²SCAN", "starting_structure": "a calculated one from the Materials Project"}, "values": {"electron_frohlich_coupling": 11.5, "electron_polaron_binding_meV": null, "electron_polaron_mass_m_e": null, "hole_frohlich_coupling": 4.83, "hole_polaron_binding_meV": 364, "hole_polaron_mass_m_e": 18, "mean_longitudinal_polar_phonon_meV": 70}, "ground_state": {"method": "r²SCAN", "program": "dft", "energy_above_hull_meV_per_atom": 0, "magnetic_order": "none"}, "notes_on_the_results": {"notes": ["ε∞ is 3.59 and ε₀ is 9.51, and 1/ε∞ − 1/ε₀, as a mean over directions, is 0.173. The longitudinal polar modes that screen most lie between 44 and 84 meV.", "Electrons, at Γ: the conductivity mass is 77, and α uses ⟨√m⟩² = 22. Summed over the polar modes, α is 11.49, and with a mean phonon of 70 meV the length √(ħ/2mω) is 1.6 Å. The polaron is bound by 1180 meV, and its mass is 18000. The polaron's binding and mass count as no value, since so strongly coupled a carrier may well trap itself and hop, which a large polaron's model doesn't describe. Many carriers would lie further from the edge than the band was followed, so the conductivity mass and the polaron's mass are rough.", "Holes, at Γ: the conductivity mass is 4.7, and α uses ⟨√m⟩² = 3.9, over 3 bands. Summed over the polar modes, α is 4.83, and with a mean phonon of 70 meV the length √(ħ/2mω) is 3.7 Å. The polaron is bound by 364 meV, and its mass is 18. The bands' mixing, which is left out, would make the polaron heavier. By direction and band, the masses run from about 2.2 to 7.1 or more, so one mass stands for them only roughly. So heavy a carrier, with so short a length, may really be a small polaron, which this model doesn't describe.", "Each band within 0.12 eV of an edge is calculated out to 0.4 Å⁻¹ from it, and interpolated smoothly between the calculated directions. The conductivity mass is from the carriers' mean squared speed in those bands, by Boltzmann's weights. Their kT is set to two fifths of the phonons' energy, so that a parabolic band's current would be carried at that energy.", "For the coupling and the range of masses, a band is taken as a parabola in each direction, which understates α and the polaron's mass where it flattens further out. Where it doesn't reach the phonons' energy, the parabola is fitted where it comes nearest to that, and is rough. In the coupling, a split-off band counts by its Boltzmann factor at 300 K, or is left out if it's over 0.04 eV away and flat in some direction. A polaron's mass is the conductivity mass times the factor that Feynman's whole solution gives for the ellipsoid that best fits its band."]}, "run_times": {"this_property": ["r²SCAN DFPT Γ-point phonons, permittivity and Born charges with their ground state (20 atoms, 54 k-points, 96-point k-mesh for the field's response in a reduced basis): 41 min on 4 vCPUs (Intel Xeon 6975P-C).", "r²SCAN single point with band energies (20 atoms, 32 k-points, bands at 77 k-points): 11 s on 16 vCPUs (AMD EPYC).", "Together these used 2.8 vCPU-hours."]}}